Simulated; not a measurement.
{"formula": "BaCa2Ga2", "space_group": "I4/mmm", "property": "optical response and colour of a metal", "method": {"name": "r²SCAN", "program": "dft", "known_error": "In our tests on 21 metals, its reflectance near 633 nm missed the measured one by 4 percentage points in the median, but by 19 to 28 in copper, TiN and AuAl₂, and in an earlier test by 38 in VN."}, "notes": ["The spectrum is that of independent particles, without local fields or spin–orbit coupling. The free electrons' damping isn't calculated, but taken as 0.1 eV. The transitions between bands are smeared by 0.1 eV, and their lifetimes, which would smooth peaks and dips, are left out.", "A reflectance is a flat surface's at normal incidence, and the colour is that of its mirror reflection in daylight. They and ε are means over polarisations. The film is free-standing and has that mean ε, and the sunlight is AM1.5G. The sphere is far smaller than the wavelength, and a value for a range is a mean over photon energy.", "The lowest plasmon is taken as the first energy at which ε₁ rises through zero with an ε₂ under 2, or under 5 if that zero is sharp. The strongest peak of energy loss can lie far higher. Over 8 eV ε₁ often grazes zero, so the plasmon can be many eV wide, and another zero could have counted. Its energy hasn't been tested against measurement."], "values": {"unscreened_plasma_energy_of_free_electrons_eV": 2.65, "least_unscreened_plasma_energy_over_polarisations_eV": 2.25, "polarisation_of_plasmon_and_onset": "along c", "lowest_plasmon_eV": 9.96, "interband_onset_eV": null, "reflectance_percent": {"450 nm": 48, "550 nm": 51, "633 nm": 55, "650 nm": 54}, "permittivity_at_633_nm": {"ε1": -6.7, "ε2": 15}, "interband_ε2": {"0.5 eV": 49, "0.75 eV": 24, "1 eV": 22, "1.25 eV": 18, "1.5 eV": 17, "2 eV": 14, "3 eV": 6.1, "5 eV": 5.7}, "plasmonic_quality_−ε1/ε2_at_633_nm": 0.43, "colour_CIELAB": {"L*": 77, "a*": 2, "b*": 4, "C*": 5}, "sunlight_absorbed_by_an_opaque_piece_percent": 47, "daylight_through_a_10_nm_film_percent": 43, "width_of_hyperbolic_range_eV": 0.0, "absorption_of_a_small_sphere_in_water_um2_per_um3": {"400 to 700 nm": 27, "700 to 1350 nm": 8.3}, "mean_interband_ε2_from_800_to_2500_nm": 23}, "structure": {"cell": {"a": 5.12, "c": 12.487}, "sites": [["Ba", "2a", 0, 0, 0], ["Ca", "4d", 0, 0.5, 0.25], ["Ga", "4e", 0, 0, 0.4014]], "relaxed_in": "r²SCAN", "starting_structure": "a calculated one from the Open Quantum Materials Database"}, "ground_state": {"method": "r²SCAN", "program": "dft", "energy_above_hull_meV_per_atom": 85, "magnetic_order": "none"}, "notes_on_the_results": {"notes": ["The free electrons' plasma energy is 2.65 eV (2.2 across c and 3.3 along c). The plasmon is given for light polarised along c, where the crystal conducts best. That polarisation's ε₁ first rises through zero at 4.61 eV, but with an ε₂ of 2.8 that is too damped to count as a plasmon. With such a loss a zero counts only if its width is under a fifth of its energy, and this one's width is 1.67 eV. The lowest zero that is sharp, or has little loss, is the plasmon at 9.96 eV.", "Up to 8 eV, the mean ε₂ of the transitions between bands has a local peak of 5.9 at 4.9 eV. For light polarised along c, the ε₂ of the transitions between bands is already over 1 at 0.3 eV, the lowest energy that is looked at, so no onset is given. A clear window, in which it stays under 1 just above the plasmon, is looked for only where the plasmon lies under 5 eV.", "At 633 nm, by axis, ε is −1.1 + 11i across c and −18 + 23i along c. Depending on the polarisation, it reflects 47% across c and 73% along c, a contrast of 26 points.", "Between 0.5 and 5 eV, a small sphere of it in water absorbs with its most prominent peak at 4.28 eV, where its cross-section for each volume is 74 μm² per μm³ and ε is −1.3 + 2.8i for the polarisation that absorbs most. The sphere's plasmon needs ε₁ near −3.5 and a small ε₂.", "From 3.17 eV to 4.14 eV, ε₁ is negative for one polarisation and positive for another, and that is the widest of several such stretches. But to count as hyperbolic it has to be larger in size than ε₂ in both, and no such range is 0.05 eV wide. Within that stretch it comes nearest at 3.40 eV, where ε is 1.3 + 6.1i across c and −2.8 + 2.7i along c."]}, "run_times": {"this_property": ["r²SCAN single point with independent-particle optics (5 atoms, 392 k-points, 196-point k-mesh for the optics, 89 bands, k·p interpolation between the k-points): 57 s on 4 vCPUs (Intel Xeon)."]}}